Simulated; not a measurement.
{"formula": "MgP8N14", "space_group": "Cmcm", "property": "Bader charges", "method": {"name": "r²SCAN, with Bader's analysis of the density", "program": "our DFT code", "known_error": "In our tests on over 100 crystals, our DFT code's and VASP's mean charges of an element differed by 0.01 e in the median, and by about 0.3 e at most, in perchlorates, where our DFT code's match a calculation with all the electrons."}, "notes": ["Sites are numbered by element in the order of the structure's list, and are given only where an element's atoms differ by 0.05 e or more.", "A Bader charge is not an oxidation state: in a salt it's usually smaller, and in an alloy it also counts how the atoms share the space.", "Our own script averages the atoms' charges, and gives any maximum of the density on a bond between two like atoms of a non-metal or metalloid to those atoms.", "The remaining notes are on the crystal's structure and ground state.", "The gap in r²SCAN is typically 20 to 30% too narrow, by our tests."], "values": {"mean_charges_e": {"Mg": 1.77, "P": 3.65, "N": -2.21}, "charges_of_unlike_sites_e": {"P1": 3.68, "P2": 3.61}, "mean_basin_volumes_Å3": {"Mg": 5.6, "P": 3.4, "N": 15.2}}, "structure": {"cell": {"a": 8.415, "b": 5.039, "c": 23.232}, "sites": [["Mg", "4a", 0, 0, 0], ["P", "16h", 0.1676, 0.1616, 0.1865], ["P", "16h", 0.1716, 0.4746, 0.0803], ["N", "8f", 0, 0.0494, 0.1702], ["N", "8f", 0, 0.4027, 0.5646], ["N", "8g", 0.2158, 0.2065, 0.25], ["N", "16h", 0.1889, 0.1717, 0.0574], ["N", "16h", 0.2012, 0.4535, 0.1534]], "relaxed_in": "r²SCAN", "starting_structure": "a calculated one from the Open Quantum Materials Database"}, "ground_state": {"method": "r²SCAN", "program": "our DFT code", "energy_above_hull_meV_per_atom": 0, "magnetic_order": "none"}, "run_times": {"this_property": ["Our DFT code, r²SCAN single point with Bader charges (46 atoms, 96 k-points): 36 s on 16 vCPUs (AMD EPYC)."]}}